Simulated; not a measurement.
{"formula": "TlSrSCl", "space_group": "R3m", "property": "relaxed structure and formation energy", "method": {"name": "r²SCAN+rVV10", "program": "our DFT code", "known_error": "On layered crystals in our tests, it missed measured formation enthalpies by 0.08 eV per atom and volumes by 1.9% on average. Its competing phases and elements may have used any of our builds. Put on one zero, their energies agreed within 0.13 meV per atom in nine of ten, but about one magnetic run in fifty ended in another state."}, "notes": ["A learned potential took the relaxation's first steps, and DFT finished it. No distortion of lower symmetry was looked for, except any that an order of spins or orbitals brings, so the crystal may be unstable against one.", "The values with spin–orbit coupling rest on a further run, with no atom moved. All the others leave it out. In our tests on six compounds, our DFT code and VASP differed by 0.01 eV per atom on average in the coupling's effect on the formation energy.", "The hull is built from a list of measured and predicted phases of these elements, in the same method. Most of those were relaxed by a learned potential and then loosely by DFT, which in a few left the potential's cell as it was.", "Without spin–orbit coupling, which lowers free atoms of Tl, Pb, Bi and Po, the cohesive energy is too high.", "Our list of phases has no other structure of this formula, so none was compared.", "Without spin–orbit coupling, the gap in r²SCAN+rVV10 of a halide of Tl or Pb is typically about 10% too narrow.", "With spin–orbit coupling a gap in r²SCAN+rVV10 is usually too narrow, so it needn't be nearer the real one than the gap without."], "structure": {"cell": {"a": 4.251, "c": 23.208}, "sites": [["Tl", "3a", 0, 0, 0], ["Sr", "3a", 0, 0, 0.1876], ["S", "3a", 0, 0, 0.5901], ["Cl", "3a", 0, 0, 0.7847]], "relaxed_in": "r²SCAN+rVV10", "before_relaxation": {"source": "a calculated one from the Alexandria database", "space_group": "R3m", "cell": {"a": 4.321, "c": 24.128}, "sites": [["Tl", "3a", 0, 0, 0], ["Sr", "3a", 0, 0, 0.1931], ["S", "3a", 0, 0, 0.5931], ["Cl", "3a", 0, 0, 0.7933]]}}, "values": {"formation_energy_eV_per_atom": -1.841, "energy_above_hull_meV_per_atom": 38, "cohesive_energy_eV_per_atom": 4.01, "band_gap_eV": 3.08, "gap_is_direct": false, "least_direct_gap_eV": 3.13, "density_g_per_cm3": 4.93, "volume_Å3_per_atom": 30.27, "magnetic_order": "none", "formation_energy_with_spin_orbit_eV_per_atom": -1.806, "band_gap_with_spin_orbit_eV": 2.92, "least_direct_gap_with_spin_orbit_eV": 3.0, "dimensions_of_bonding": 2, "is_polar": true, "nearest_neighbours_Å": {"Sr–S": 2.93, "Sr–Cl": 2.94, "Tl–S": 3.03}, "neighbours": {"Tl": "3 S at 3.03 Å [TlS₃ trigonal pyramid]", "Sr": "3 S at 2.93 Å and 3 Cl at 2.94 Å [SrS₃Cl₃ octahedron]", "S": "3 Sr at 2.93 Å and 3 Tl at 3.03 Å", "Cl": "3 Sr at 2.94 Å"}, "lowest_mixture_of_other_formulas": [{"formula": "Tl2S", "space_group": "P3", "share_of_atoms": 0.375, "formation_energy_eV_per_atom": -0.418, "structure_is_from": "the Materials Project"}, {"formula": "SrCl2", "space_group": "Pnma", "share_of_atoms": 0.375, "formation_energy_eV_per_atom": -2.932, "structure_is_by_analogy": true}, {"formula": "SrS", "space_group": "Fm-3m", "share_of_atoms": 0.25, "formation_energy_eV_per_atom": -2.489, "structure_is_from": "the Materials Project"}], "energy_above_that_mixture_meV_per_atom": 38}, "notes_on_the_results": {"notes": ["Through its 3 S, Tl shares edges with 3 Sr, and corners with 6 Tl (Tl–S–Tl 89°) and 3 Sr. Through its 3 S and 3 Cl, Sr shares edges with 3 Tl and 6 Sr, and corners with 3 Tl.", "The strongest bonds, judged by their lengths, form layers, and the shortest contact between those is Tl–Cl at 3.68 Å.", "The formation energy is relative to hcp Tl, fcc Sr (ferromagnetic in r²SCAN+rVV10, unlike the real metal; the moments lower that metal by about 8 meV per Sr atom), orthorhombic S₈ and Cl₂ molecules.", "The SrCl₂ in the mixture lies 9 meV per atom below a measured form, which is in space group Fm-3m (COD 1541509).", "No moments survive from a start with parallel spins.", "The band gap is indirect, from the zone-boundary point k = (0, 0, 1.5) to the zone-boundary point k = (0.5, 0, 0.5). The least direct gap lies at the zone-boundary point k = (0, 0, 1.5). Here k is in the reciprocal axes of the conventional cell."]}, "run_times": {"relaxation_and_ground_state": ["The learned potential PET-MAD, first guess at the structure, which DFT may not use (4 atoms): 13 s on 4 vCPUs (AMD EPYC).", "Our DFT code, r²SCAN+rVV10 single point, 2 runs (4 atoms): 8 s (50 k-points) and 11 s (81 k-points, spin-polarised) on 4 vCPUs (Intel Xeon).", "Our DFT code, r²SCAN+rVV10 relaxation, 2 runs (4 atoms): 10 s (392 k-points, 2 steps) and 19 s (81 k-points, 7 steps) on 4 vCPUs.", "Our DFT code, r²SCAN+rVV10 single point with band energies, 2 runs (4 atoms, 81 k-points): 7 s (bands at 27 k-points) and 12 s (bands at 68 k-points) on 4 vCPUs (Intel Xeon).", "Our DFT code, r²SCAN+rVV10+SOC single point with band energies (4 atoms, 50 k-points, bands at 9 k-points): 8 s on 4 vCPUs (Intel Xeon).", "Our DFT code, r²SCAN+rVV10+SOC single point with band energies (4 atoms, 50 k-points, with a search for the band edges over many further k-points): 5 s on 16 vCPUs (Intel Xeon).", "Together these used 7.2 vCPU-minutes."]}}